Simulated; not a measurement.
{"film": "amorphous Ta₂O₅", "guest": "Sn", "method": "Plane-wave PAW DFT in our DFT code, at Γ, in fixed periodic cells with one added atom of the guest. Many starts were proposed by a learned potential, and r²SCAN found every structure here, with a cutoff of 330 eV, coarse grids and a held total spin. Energies are single points at those structures, with a free spin and the program's search for lower electronic states, in r²SCAN, r²SCAN+rVV10 and PBEsol at 570 eV, and in HSE06 and DD-PBE0 at 510 eV. (The cutoffs are smooth, and the program's warnings quote their upper ends, 10% higher.) Another method may prefer another site, spin or path than r²SCAN's. DD-PBE0 is PBE0 with 1/ε∞ of exact exchange, here 0.23. A full shell with a wide gap was tested for a magnetic state only in r²SCAN. There is no spin–orbit coupling, and no thermal or zero-point term. A cell's highest filled and lowest empty Kohn–Sham levels are given where they lie at the guest, shifted for its images, which can put them outside the gap.", "cells": "The film is modelled by 6 periodic cells, with no surface, which were chosen from 8 for a low energy and a wide gap. First the learned potential PET-MAD-S 1.6 quenched them from the melt at a median rate of about 70 K/ps, with springs to keep hot anions from pairing. r²SCAN, in an earlier build of our DFT code, then aged each by keeping whichever of over 100 local disturbances lowered it, and r²SCAN+rVV10 relaxed it to zero stress. This record uses 3 of them.", "check_against_measurements": "We found no measured energy of solution or charge level to check these against. Ten ions' bonds in silica, two silicate glasses and As₂Se₃ were a mean of 3.7% from those in X-ray absorption, and mostly too long, which missed our mark of 3%. The measured ions have compensating charges nearby, which these lack, and six are in a glass of another composition.", "known_errors": "Cells scatter by a median 0.14 eV, and in 10 trials another seed's first search moved the stablest energy by a mean of 0.15 eV (each about 6% of a typical one), and at worst by 0.65 eV. In cells four times as large, 9 energies at charge +1 moved by a mean of 0.02 eV (about 1%), 16 at +2 by 0.10 eV (2%), and 10 at higher charges by 0.25 eV (5%), and at worst by 0.53 eV. About a tenth of charged sites have a potential that is centred away from the guest, and can be further off. VASP's r²SCAN, at the same structures, differed from 21 energies of solution by a mean of 0.04 eV (1.5%). A search twice as hard found a site over 0.1 eV lower for 16 of 81 charges, and ended that much higher for 3. Real films have rarer and deeper sites, and other defects, than a few small cells do, and their density may differ.", "film_alone": {"atoms_in_a_cell": {"O": 75, "Ta": 30}, "density_g_per_cm3": 7.82, "r²SCAN_permittivity_at_Γ_as_a_median_of_three_cells": {"static": 22.33, "optical": 4.35}, "gap_at_Γ_eV": {"r²SCAN": 3.74, "r²SCAN+rVV10": 3.73, "PBEsol": 3.27, "HSE06": 4.81, "DD-PBE0": 5.39}}, "definitions": "An energy of solution is that of moving one atom from its own crystal (white (β) Sn, relaxed in each semilocal method on a dense mesh), or from the vacuum, to the lowest site found in a cell. Any electrons go to or from the middle of that method's gap. A real contact sets another Fermi level, and each eV higher adds the charge × 1 eV, so a negative energy needn't mean that the metal dissolves. A charge is the whole cell's, and needn't be the guest's oxidation state. Its images are corrected by Kumagai and Oba's scheme. Charges from 0 to +4 were tried. A learned potential relaxed over 100 starts in a cell, in its voids and its bonds, and at each charge r²SCAN relaxed the lowest few and some others. In cell 1 r²SCAN also started from low sites found there for Ir, Ti and Ag. In cell 2 r²SCAN also started from low sites found there for In and Au. In cell 3 r²SCAN also started from low sites found there for W, Ru and Mg. The guest replaces no atom, so a slow reaction with the film could end lower. A charge has values only if r²SCAN leaves no loose electron, hole or spin in the film in at least half of the cells, though the film's own bonds may take up or give a pair of electrons. A level under 0 or over the gap lies in a band. Two of the film's atoms count as bonded up to 0.33 Å over their covalent radii's sum, unless both are Si, Ge, B or P and they share two or more N, O or C neighbours. A bond is listed as broken or made only if their distance also changes by over 0.5 Å, and a metal's contacts with metals, Si or Ge aren't listed.", "stablest_charge_at_mid-gap": {"r²SCAN": "+2", "r²SCAN+rVV10": "+2", "PBEsol": "+2", "HSE06": "+2", "DD-PBE0": "+2"}, "its_mean_energy_of_solution_eV": {"from_its_crystal": {"r²SCAN": -1.31, "r²SCAN+rVV10": -1.53, "PBEsol": -1.17}, "from_the_free_atom": {"r²SCAN": -4.44, "r²SCAN+rVV10": -4.92, "PBEsol": -4.73, "HSE06": -4.56, "DD-PBE0": -4.53}}, "references'_moments_μB": {"the_free_atom": 2.0}, "mean_charge_levels_over_the_valence_edge_eV": {"r²SCAN": {"+4/+2": 1.58, "+2/0": 3.39}, "r²SCAN+rVV10": {"+4/+2": 1.57, "+2/0": 3.37}, "PBEsol": {"+4/+2": 1.27, "+2/0": 3.0}, "HSE06": {"+4/+2": 2.28, "+2/0": 4.18}, "DD-PBE0": {"+4/+2": 2.55, "+2/0": 4.45}}, "methods_agree_on": {"the_stablest_charge": true, "the_sign_from_its_crystal": true, "the_sign_from_the_free_atom": true}, "by_charge": {"0": {"mean_from_its_crystal_eV": {"r²SCAN": 1.73, "r²SCAN+rVV10": 1.47, "PBEsol": 1.56}, "mean_from_the_free_atom_eV": {"r²SCAN": -1.4, "r²SCAN+rVV10": -1.91, "PBEsol": -2.0, "HSE06": -1.02, "DD-PBE0": -1.03}, "r²SCAN_lowest_sites": {"cell 1": {"from_its_crystal_eV": 1.51, "film's_bonds_changed": {"broken": {"Ta–O": 2}, "made": {"Ta–O": 2}}, "neighbours_Å": "O 2.20, O 2.26, O 2.51, Ta 2.92", "guest's_Bader_charge_e": 0.78, "cell's_moment_μB": 0, "atoms_within_3.6_Å_of_the_guest_xyz": "O 1.24 1.39 1.17; O -0.28 2.12 -0.73; O 1.91 -1.62 0.08; O -2.12 0.49 -1.62; O 0.62 -0.67 2.76; Ta -1.35 -0.96 2.41; Ta 1.71 -1.81 -1.85; O -1.50 1.01 2.53; Ta -1.49 -1.04 -2.59; O -0.90 -2.70 1.63; O 2.48 2.09 -1.07; O 2.41 -0.25 -2.44; Ta 1.33 3.23 0.05; Ta 1.56 0.95 3.05; Ta -1.90 2.43 -1.78"}, "cell 2": {"from_its_crystal_eV": 1.65, "film's_bonds_changed": {"broken": {"Ta–O": 2}, "made": {"Ta–O": 1}}, "neighbours_Å": "O 2.14, O 2.30, O 2.45", "guest's_Bader_charge_e": 1.54, "cell's_moment_μB": 0, "atoms_within_3.6_Å_of_the_guest_xyz": "O -1.79 0.76 -0.89; O 0.28 2.22 -0.53; O -1.77 -1.06 1.32; O 0.26 -2.63 0.88; O 2.61 0.92 0.38; O -1.32 1.44 2.06; O 1.18 -1.21 -2.34; O 1.15 0.18 2.87; Ta -1.48 2.85 -1.11; O 3.08 -1.32 -0.59; O 1.32 2.53 2.04; Ta 2.11 2.86 0.24"}, "cell 3": {"from_its_crystal_eV": 2.02, "film's_bonds_changed": "none", "neighbours_Å": "O 2.24, O 2.26, Ta 2.81, Ta 2.86", "guest's_Bader_charge_e": 0.82, "cell's_moment_μB": 0, "highest_filled_level": {"over_the_film's_valence_edge_eV": 2.5, "share_on_the_guest": 0.31}, "atoms_within_3.6_Å_of_the_guest_xyz": "O 1.33 0.67 -1.67; O 1.48 1.36 1.04; O -2.22 -1.47 -0.67; Ta -2.22 0.48 -1.65; Ta 0.90 -2.17 1.64; O -0.83 -0.39 -2.75; O -2.54 1.39 0.17; Ta 2.32 2.04 -0.68; O 0.57 -0.74 3.02; O -1.04 -2.49 1.66; O 2.63 -1.37 1.16; O -1.50 0.95 2.76; O 0.92 -3.20 -0.02; O 0.76 3.13 -1.08; O -1.74 2.20 -2.16; Ta 0.95 -0.17 -3.43"}}}, "+2": {"mean_from_its_crystal_eV": {"r²SCAN": -1.31, "r²SCAN+rVV10": -1.53, "PBEsol": -1.17}, "mean_from_the_free_atom_eV": {"r²SCAN": -4.44, "r²SCAN+rVV10": -4.92, "PBEsol": -4.73, "HSE06": -4.56, "DD-PBE0": -4.53}, "r²SCAN_lowest_sites": {"cell 1": {"from_its_crystal_eV": -1.7, "charge_correction_in_that_eV": 0.27, "film's_bonds_changed": {"broken": {"Ta–O": 4}, "made": {"Ta–O": 5}}, "neighbours_Å": "O 2.15, O 2.16, O 2.46, O 2.55", "guest's_Bader_charge_e": 1.52, "cell's_moment_μB": 0, "highest_filled_level": {"over_the_film's_valence_edge_eV": 0.13, "share_on_the_guest": 0.39}, "atoms_within_3.6_Å_of_the_guest_xyz": "O 0.54 1.96 0.71; O 1.28 0.18 -1.74; O 2.07 -1.28 0.35; O -1.16 1.88 -1.28; O -2.75 -0.04 -1.28; O 0.90 -2.55 -1.61; O -1.89 -2.56 -0.81; O 2.06 0.55 2.55; Ta -1.29 3.11 0.25; O -2.12 2.13 1.61; Ta 2.52 -1.49 -1.79; O -0.43 1.03 3.37; O 0.95 -1.74 3.00"}, "cell 2": {"from_its_crystal_eV": -1.33, "charge_correction_in_that_eV": 0.24, "film's_bonds_changed": {"broken": {"Ta–O": 3}, "made": {"Ta–O": 1}}, "neighbours_Å": "O 2.14, O 2.27, O 2.46, O 2.63", "guest's_Bader_charge_e": 1.56, "cell's_moment_μB": 0, "highest_filled_level": {"over_the_film's_valence_edge_eV": 0.29, "share_on_the_guest": 0.37}, "atoms_within_3.6_Å_of_the_guest_xyz": "O -1.71 0.89 -0.92; O -1.69 -0.88 1.23; O 0.40 2.35 -0.61; O 0.32 -2.48 0.79; O -1.22 1.61 2.01; O 2.75 1.02 0.33; O 1.28 -1.14 -2.45; O 1.23 0.31 2.72; O 3.16 -1.21 -0.69; Ta -1.76 -2.82 1.00; Ta -1.44 2.96 -1.14; O -2.99 -1.48 -1.24; Ta 2.19 2.82 -0.05; O 1.42 2.70 1.90"}, "cell 3": {"from_its_crystal_eV": -0.89, "charge_correction_in_that_eV": 0.26, "film's_bonds_changed": "none", "neighbours_Å": "O 2.10, O 2.13, O 2.27", "guest's_Bader_charge_e": 1.5, "cell's_moment_μB": 0, "highest_filled_level": {"over_the_film's_valence_edge_eV": 0.3, "share_on_the_guest": 0.36}, "atoms_within_3.6_Å_of_the_guest_xyz": "O 0.70 -1.27 1.52; O 0.06 -1.32 -1.67; O -2.09 -0.76 -0.46; O 2.48 -0.51 -0.84; O -0.82 2.13 1.61; O 1.69 1.21 2.39; Ta -1.84 -1.30 -2.33; Ta 0.93 2.73 1.50; O -1.93 -1.36 2.26; Ta 1.69 -0.83 -2.70; O 1.52 1.01 -2.74; O 0.51 3.46 -0.30; O -1.62 0.40 -3.15"}}}, "+3": {"mean_from_its_crystal_eV": {"r²SCAN": -0.4, "r²SCAN+rVV10": -0.62, "PBEsol": -0.24}, "mean_from_the_free_atom_eV": {"r²SCAN": -3.53, "r²SCAN+rVV10": -4.01, "PBEsol": -3.8, "HSE06": -3.79, "DD-PBE0": -3.74}, "r²SCAN_lowest_sites": {"cell 1": {"from_its_crystal_eV": -0.43, "charge_correction_in_that_eV": 0.59, "film's_bonds_changed": {"broken": {"Ta–O": 4}, "made": {"Ta–O": 4}}, "neighbours_Å": "O 2.01, O 2.03, O 2.23, O 2.28", "guest's_Bader_charge_e": 1.99, "cell's_moment_μB": 1.0, "guest's_Hirshfeld_moment_μB": 0.52, "highest_filled_level": {"over_the_film's_valence_edge_eV": -0.07, "share_on_the_guest": 0.38}, "lowest_empty_level": {"over_the_film's_valence_edge_eV": 1.13, "share_on_the_guest": 0.47}, "atoms_within_3.6_Å_of_the_guest_xyz": "O 1.20 0.14 -1.61; O 0.39 1.75 0.95; O 1.78 -1.22 0.56; O -1.23 1.62 -1.03; O 0.72 -2.49 -1.34; O -2.89 -0.21 -1.06; O -1.97 -2.62 -0.45; Ta -1.47 2.94 0.47; Ta 2.40 -1.62 -1.66; O 1.92 0.41 2.79; O -2.30 1.98 1.82"}, "cell 2": {"from_its_crystal_eV": -0.72, "charge_correction_in_that_eV": 0.47, "film's_bonds_changed": {"broken": {"Ta–O": 1}, "made": {"Ta–O": 2}}, "neighbours_Å": "O 2.12, O 2.15, O 2.17, O 2.19, O 2.24", "guest's_Bader_charge_e": 2.06, "cell's_moment_μB": 1.0, "guest's_Hirshfeld_moment_μB": 0.5, "highest_filled_level": {"over_the_film's_valence_edge_eV": 0.81, "share_on_the_guest": 0.41}, "lowest_empty_level": {"over_the_film's_valence_edge_eV": 1.99, "share_on_the_guest": 0.42}, "atoms_within_3.6_Å_of_the_guest_xyz": "O 1.16 -0.15 1.77; O -1.66 0.67 -1.19; O -0.96 1.25 1.49; O -1.67 -1.14 0.83; O 0.46 2.01 -0.88; O 0.43 -2.72 0.29; O 2.88 0.75 -0.17; O 1.59 2.41 1.49; Ta 0.37 1.53 2.92; Ta -2.53 0.06 2.21; Ta -1.35 2.74 -1.45; Ta 2.32 2.57 -0.42; O 1.45 -1.41 -2.85; Ta -1.62 -3.08 0.42; O -0.90 -0.42 3.44"}, "cell 3": {"from_its_crystal_eV": -0.05, "charge_correction_in_that_eV": 0.63, "film's_bonds_changed": "none", "neighbours_Å": "O 2.06, O 2.08, O 2.10, O 2.19, O 2.48, O 2.58", "guest's_Bader_charge_e": 2.07, "cell's_moment_μB": 1.0, "guest's_Hirshfeld_moment_μB": 0.42, "highest_filled_level": {"over_the_film's_valence_edge_eV": 1.54, "share_on_the_guest": 0.37}, "lowest_empty_level": {"over_the_film's_valence_edge_eV": 2.41, "share_on_the_guest": 0.35}, "atoms_within_3.6_Å_of_the_guest_xyz": "O -0.57 -1.60 -1.17; O -0.38 1.23 1.63; O -0.95 1.07 -1.54; O -1.83 -0.84 0.86; O 1.54 1.78 -0.80; O 2.53 -0.49 0.07; O 0.09 -1.39 2.54; O 1.31 -0.37 -2.60; Ta -1.55 -0.05 2.67; Ta 0.64 1.69 -2.68; Ta -2.48 -2.21 -0.39; O 2.37 1.20 2.07; Ta 2.99 1.51 0.29; Ta 0.54 -2.20 -2.61"}}}, "+4": {"mean_from_its_crystal_eV": {"r²SCAN": -0.74, "r²SCAN+rVV10": -0.95, "PBEsol": -0.44}, "mean_from_the_free_atom_eV": {"r²SCAN": -3.86, "r²SCAN+rVV10": -4.34, "PBEsol": -4.01, "HSE06": -4.3, "DD-PBE0": -4.24}, "r²SCAN_lowest_sites": {"cell 1": {"from_its_crystal_eV": -0.69, "charge_correction_in_that_eV": 1.04, "film's_bonds_changed": "none", "neighbours_Å": "O 2.00, O 2.03, O 2.05, O 2.12, O 2.12, O 2.16", "guest's_Bader_charge_e": 2.6, "cell's_moment_μB": 0, "atoms_within_3.6_Å_of_the_guest_xyz": "O 0.70 1.43 1.21; O -0.96 -1.32 -1.20; O -0.51 -0.61 1.89; O 1.33 -1.64 -0.19; O 1.19 1.26 -1.23; O -1.23 1.66 -0.63; Ta 0.73 -2.17 -1.99; Ta 0.43 3.01 -0.10; Ta 0.65 0.81 3.05; O 1.39 -0.77 -2.90; O -2.60 0.77 2.33; Ta -2.47 -1.14 2.33"}, "cell 2": {"from_its_crystal_eV": -0.61, "charge_correction_in_that_eV": 0.97, "film's_bonds_changed": {"broken": {"Ta–O": 5}, "made": {"Ta–O": 4}}, "neighbours_Å": "O 2.03, O 2.05, O 2.10, O 2.12, O 2.20, O 2.23", "guest's_Bader_charge_e": 2.6, "cell's_moment_μB": 0, "atoms_within_3.6_Å_of_the_guest_xyz": "O 0.11 -1.83 0.88; O -1.85 0.52 -0.73; O 0.12 2.05 -0.45; O 0.70 -0.83 -1.82; O 2.06 0.66 0.43; O -0.84 0.79 1.91; O -2.31 -1.52 1.51; O 1.28 -0.44 2.88; O 2.92 -1.53 -0.35; Ta -1.70 2.67 -1.03; Ta 1.98 2.71 0.26; Ta 0.39 1.30 3.29"}, "cell 3": {"from_its_crystal_eV": -0.92, "charge_correction_in_that_eV": 1.11, "film's_bonds_changed": "none", "neighbours_Å": "O 1.97, O 1.98, O 2.03, O 2.09, O 2.15, O 2.23", "guest's_Bader_charge_e": 2.64, "cell's_moment_μB": 0, "atoms_within_3.6_Å_of_the_guest_xyz": "O -0.43 -1.65 -0.98; O -0.18 1.01 1.69; O -0.97 0.98 -1.50; O 1.99 -0.58 0.31; O -1.78 -0.83 0.88; O 1.35 1.65 -0.65; O 1.30 -0.42 -2.52; O 0.04 -1.58 2.61; Ta -1.50 -0.17 2.74; Ta 0.61 1.64 -2.64; Ta 2.89 1.47 0.42; Ta -2.49 -2.26 -0.29; Ta 0.55 -2.28 -2.52; O 2.50 1.17 2.24"}}}}, "charges_with_no_value": {"+1": "In r²SCAN an electron lies in the film, away from the guest, in most or all of the cells."}, "doubts": ["Some of these results are doubtful; see the notes after them."], "notes_on_the_results": {"doubts": ["At charge 0 in cell 1, a site that was lower only by the film's own settling was passed over.", "At charge 0 in cell 2, in r²SCAN, r²SCAN+rVV10, PBEsol, HSE06 and DD-PBE0, an electron lies in the film, away from the guest.", "At charge +2 in cell 1, the film ends 0.21 eV lower in r²SCAN once the guest is taken out again, and that gain isn't counted.", "At charge +3 in cell 1, the film ends 0.21 eV lower in r²SCAN once the guest is taken out again, and that gain isn't counted."]}, "run_times": ["the guest's starting places, by geometry alone, 3 runs: 7 s each on 4 vCPUs (Intel Xeon).", "relaxations with a learned potential, and not DFT, 30 runs (106 atoms): 7 to 20 s each on one shared H100.", "relaxations at each charge, in r²SCAN at the searches' cutoff, in our DFT code, 3 runs (106 atoms): 2,845 to 4,374 s each on 8 vCPUs (AMD EPYC 9755).", "relaxations at each charge, in r²SCAN at the searches' cutoff, in our DFT code, 14 runs (106 atoms): 183 to 967 s each on 4 vCPUs (AMD EPYC, AMD EPYC 9755).", "single points in r²SCAN, then r²SCAN+rVV10, then PBEsol, with the search for lower states, in our DFT code, 15 runs (105 to 106 atoms): 105 to 1,203 s each on 8 vCPUs (AMD EPYC, AMD EPYC 9755, Intel Xeon).", "single points in HSE06, then DD-PBE0, with the search for lower states, in our DFT code, 3 runs (105 atoms): 15 to 18 s each on one H200.", "relaxations of the film with the guest taken out, in r²SCAN at the searches' cutoff, in our DFT code, 5 runs (105 atoms): 152 to 1,261 s each on 4 vCPUs (AMD EPYC 9755, Intel Xeon).", "single points in r²SCAN, with the search for lower states, in our DFT code, 3 runs (105 atoms): 242 to 851 s each on 8 vCPUs (AMD EPYC, AMD EPYC 9755, Intel Xeon).", "single points in HSE06, then DD-PBE0, with the search for lower states, in our DFT code, 12 runs (106 atoms): 17 to 69 s each on one H100.", "the free atom in r²SCAN, in our DFT code (1 atoms): 185 s on 8 vCPUs (AMD EPYC).", "the free atom in r²SCAN+rVV10, in our DFT code (1 atoms): 380 s on 8 vCPUs (AMD EPYC).", "the free atom in PBEsol, in our DFT code (1 atoms): 100 s on 8 vCPUs (AMD EPYC).", "the free atom in HSE06, in our DFT code (1 atoms): 107 s on 8 vCPUs (AMD EPYC).", "the free atom in DD-PBE0, in our DFT code (1 atoms): 369 s on 8 vCPUs (Intel Xeon).", "the guest's own crystal, relaxed in r²SCAN, in our DFT code (4 atoms): 27 s on 8 vCPUs (AMD EPYC).", "the guest's own crystal, relaxed in r²SCAN+rVV10, in our DFT code (4 atoms): 42 s on 8 vCPUs (AMD EPYC).", "the guest's own crystal, relaxed in PBEsol, in our DFT code (4 atoms): 17 s on 8 vCPUs (AMD EPYC)."]}